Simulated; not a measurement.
{"formula": "GeAsSe", "space_group": "C2/m", "property": "point defect", "of": {"defect": "Ge vacancy"}, "method": {"name": "r²SCAN+rVV10 supercell at one k-point, searched from several starting structures in PBEsol, corrected for its size, and set against HSE06's band edges", "program": "VASP 6.6.1, with our DFT code for the band edges and the permittivity, and pydefect 0.10.1 for the correction", "known_error": "This sort of defect wasn't checked systematically, but donors' levels deeper than 0.1 eV were 0.4 eV from measured ones on average, and anion vacancies' 0.6 eV; formation energies were 0.5 eV off for Schottky and Frenkel pairs, nearly all in halides, and a like calculation of neutral oxygen vacancies was 0.8 eV off."}, "notes": ["Charges from +2 to −2 were calculated, in a supercell of 48 atoms whose images lie 10.2 Å apart. There, at one mean-value k-point, away from Γ, VASP relaxed 15 defect structures with PBEsol, and then, with r²SCAN+rVV10, the best at each charge that the defect held. A relaxation stops, often at its first step in the second functional, once it is predicted to gain under 4 meV more in the first or 8 meV in the second, and that gain is counted. One that runs out of steps may have up to 50 meV left. The size correction (after Kumagai and Oba) uses a static permittivity of 8.3 to 14.9 by axis."], "caution": "Some of these results are doubtful; see the notes after them.", "structure": {"cell": {"a": 11.511, "b": 3.84, "c": 6.773, "beta": 93.78}, "sites": [["Ge", "4i", 0.0514, 0, 0.2916], ["As", "4i", 0.4003, 0, 0.9192], ["Se", "4i", 0.1454, 0, 0.6151]], "relaxed_in": "r²SCAN+rVV10", "starting_structure": "a calculated one from the Alexandria database"}, "values": {"host_band_gap_eV": 1.08, "stable_charges": null, "transition_levels": [{"charges": "0/-2", "above_valence_band_eV": null, "below_conduction_band_eV": null}], "formation_energy_with_fermi_level_at_valence_band_top_eV": {"0": 1.73, "-1": 2.71, "-2": 3.6}, "formation_energy_with_fermi_level_in_mid_gap_eV": 1.73, "growth_for_these_energies": {"favours_the_defect": "most", "chemical_potentials_from_elements_at_0_K_eV": {"Ge": -0.18}, "in_equilibrium_with": ["the phases into which the crystal would decompose, in its place", "elemental As", "solid GeSe₂ from the Materials Project"]}, "opposite_growth": {"chemical_potentials_from_elements_at_0_K_eV": {"Ge": -0.07}, "in_equilibrium_with": ["the phases into which the crystal would decompose, in its place", "solid GeAs₂ from the Materials Project", "solid GeSe from Alexandria"], "adds_to_formation_energy_eV": 0.11}, "capture_of_a_carrier": {"charge_before": -2, "captures": "hole", "zero_phonon_line_eV": 0.89, "relaxation_energy_eV": 0.18, "mean_phonon_energy_meV": 12, "huang_rhys_factor": 15.3, "classical_barrier_to_nonradiative_capture_eV": 0.68, "emission_peak_if_radiative_eV": 0.71, "emission_width_at_300_K_eV": 0.23}}, "ground_state": {"method": "r²SCAN+rVV10", "program": "our DFT code", "energy_above_hull_meV_per_atom": 59, "magnetic_order": "none"}, "notes_on_the_results": {"notes": ["Aligned by the mean electrostatic potential, HSE06's valence-band top lies 0.22 eV below r²SCAN+rVV10's, and its conduction-band bottom 0.20 eV above r²SCAN+rVV10's, whose gap is 0.66 eV with the supercell's settings. Unless it is said below, a deep level stays put while those edges move, so its depth changes by that edge's shift.", "At a charge of 0, one Se atom nearby moves 2.2 Å, into the empty site, and then has 1 Se at 2.35 Å and 2 As at 2.52 Å. At a charge of −2, one Se atom nearby moves 2.1 Å, into the empty site, and then has 2 As at 2.41 Å.", "These energies put the crystal 36 meV per atom above its competing phases of other formulas, so it is taken as level with them, which narrows the chemical potentials' range or fixes them.", "At a charge of −2 the defect can capture a hole from the valence-band top, which frees 0.89 eV. The atoms then move, by 6.2 amu^½ Å in mass-weighted distance, and give 0.18 eV to phonons, so the emission peaks at 0.71 eV. Of that relaxation, 0.03 eV is the correction for the cell's size, mostly for the ions' polarisation beyond it. The motion and its forces are only those within the cell. By the forces that set off that motion, the phonons' mean energy is 12 meV, and so the Huang–Rhys factor is 15. That makes the band 0.11 eV wide at half its height in the cold, and 0.23 eV at 300 K. The two states' parabolas cross 0.68 eV up, which is the classical barrier to capture without light. Any error in HSE06's gap passes into these energies. This capture is at the level (−1/−2), 0.89 eV above the valence-band top and 0.19 eV below the conduction-band bottom. That isn't among the levels above, since the state at a charge of −1 misses being stable by 0.04 eV where it comes nearest. In that state, with one unpaired electron and 51% of the atoms' spin on one Se, one Se atom nearby moves 2.5 Å, into the empty site, and then has 2 As at 2.41 Å. Stiff modes rule the phonons' mean energy, so the Huang–Rhys factor is a lower bound. In our tests in GaN, this method's emission peaks were 0.15 to 0.9 eV too low.", "A separate search, for the crystal's doping limits, found this defect lower, with a formation energy at the valence-band top of 5.30 eV at a charge of −4. So which charges are stable isn't settled, nor is any level or energy that this undercuts. Two or more of the vacancy's holes can bond the anions around it in many ways, and the search began from few of those. In our tests on cations' vacancies a wider one lowered some states by over 1 eV, and changed the stable charges of 25 of 38, mostly by adding a positive one low in the gap. So at the charges that hold that many holes the energy may be too high, and a stable charge or a level may be missing or wrong.", "These numbers aren't settled, and are only for information. The charges that came out stable are 0 and −2. Counted from the valence-band top, the runs put the level (0/−2) at 0.94 eV.", "At a charge of 0 it has in effect become Se on Ge's site beside a vacancy of Se. No barrier to that change was calculated, so a plain vacancy may persist, with other levels. Only the nearest neighbours are listed, so longer bonds may be left out.", "The remaining notes are on the crystal's structure and ground state.", "The crystal lies 59 meV per atom above another structure of this formula, a measured one (COD 1524563) in space group Pnna.", "At its size, the gap in r²SCAN+rVV10 is typically 20 to 40% too narrow, by our tests, and can be under half the real one."]}, "run_times": {"this_property": ["Our DFT code, r²SCAN single point, 2 runs (6 atoms): 5 s (60 k-points) and 12 s (288 k-points) on 4 vCPUs (AMD EPYC).", "Our DFT code, r²SCAN single point with band energies (6 atoms, 162 k-points, bands at 235 k-points): 8 s on 16 vCPUs (AMD EPYC).", "Our DFT code, r²SCAN single point with band energies, 3 runs (6 atoms): from 8 s (162 k-points, bands at 15 k-points) to 12 s (162 k-points, bands at 50 k-points) on 4 vCPUs (AMD EPYC), summing to 30 s.", "Our DFT code, HSE06 single point with band energies (6 atoms, 108 k-points, bands at 6 k-points): 99 s on 16 vCPUs (AMD EPYC).", "Our DFT code, r²SCAN DFPT Γ-point phonons, permittivity and Born charges with their ground state (6 atoms, 288 k-points, further k-points of its own for the field's response): 87 s on 16 vCPUs (AMD EPYC).", "pydefect, finite-size charge corrections, 16 runs: 3 s each on 4 vCPUs (AMD EPYC), summing to 48 s.", "Its runs, timed or not, include those on the perfect crystal, and any on an element, but not those behind its hull of competing phases."]}}